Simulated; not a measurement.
{"formula": "GaNb4S8", "space_group": "F-43m", "property": "relaxed structure and ground state", "method": {"name": "PBE", "program": "VASP 6.6.1", "in_general": "The crystal is relaxed with density functional theory in VASP, a plane-wave PAW code, using PBE, a GGA functional, with spin. DFT starts from a learned potential's guess (PET-MAD or PET-OMat) where that lies near the starting structure, and from the starting structure too where the guess goes far. A few collinear magnetic orders are tried wherever a moment survives, and the relaxation keeps the starting symmetry unless such an order lowers it. All this is at 0 K, for perfectly ordered crystals, without zero-point energy, spin–orbit coupling, a Hubbard U or long-range dispersion forces. VASP gives the energies, forces and stresses, and our own optimiser moves the atoms and the cell, with the stress corrected for the finite cutoff."}, "structure": {"cell": {"a": 10.072}, "sites": [["Ga", "4a", 0, 0, 0], ["Nb", "16e", 0.3948, 0.3948, 0.3948], ["S", "16e", 0.1334, 0.1334, 0.1334], ["S", "16e", 0.6317, 0.6317, 0.6317]], "relaxed_in": "PBE", "starting_structure": "a measured one from the Crystallography Open Database", "before_relaxation": {"space_group": "F-43m", "cell": {"a": 9.985}, "sites": [["Ga", "4a", 0, 0, 0], ["Nb", "16e", 0.3946, 0.3946, 0.3946], ["S", "16e", 0.1329, 0.1329, 0.1329], ["S", "16e", 0.6328, 0.6328, 0.6328]]}}, "values": {"volume_Å3_per_atom": 19.65, "density_g_per_cm3": 4.54, "formation_energy_eV_per_atom": -1.03, "band_gap_eV": 0.0, "magnetic_order": "none"}, "measured": ["Measured at 293 K: a = 9.985 Å (Pocha et al., Journal of the American Chemical Society, 2005; COD 4100183). The relaxed volume is 2.6% larger. In the measured cell, the relaxed fractional coordinates put every atom within 0.02 Å of its measured place."], "notes_on_the_results": {"notes": ["Relaxed GaNb₄S₈: space group F-43m, 13 atoms in the primitive cell, 19.65 Å³ per atom, 4.54 g/cm³", "Neighbours: Ga has 4 S at 2.33 Å [GaS₄ tetrahedron]. Nb has 6 S (3 at 2.42 and 3 at 2.66 Å) and 3 Nb at 3.00 Å [NbS₆ octahedron, uneven bonds, angles 77 to 102°]. S1 has 1 Ga at 2.33 Å and 3 Nb at 2.66 Å. S2 has 3 Nb at 2.42 Å.", "Formation energy: −1.030 eV per atom, from α-Ga (space group Cmce), bcc Nb (space group Im-3m) and orthorhombic S₈ (space group Fddd).", "Magnetism: no moments. No lower state came from starting with parallel spins.", "Band gap (PBE): none, so it is a metal. The density of states at the Fermi level, averaged over about 0.1 eV, is 0.52 per eV per atom."]}, "run_times": {"this_calculation": ["VASP, PBE single point, 4 runs (13 atoms): from 42 s (5×5×5 k-mesh, light settings) to 2.7 min (5×5×5 k-mesh, spin-polarised, light settings) on 16 vCPUs, summing to 5.5 min.", "The learned potential PET-OMat, finite-difference Hessian to precondition DFT's relaxation (13 atoms): 9 s on 4 vCPUs (Intel Xeon).", "VASP, PBE relaxation (13 atoms, 5×5×5 k-mesh, 2 steps): 87 s on 16 vCPUs (AMD EPYC).", "VASP, PBE single point with band energies (13 atoms, 6×6×6 k-mesh, bands at 32 k-points): 78 s on 16 vCPUs (Intel Xeon).", "Together these used 2.2 vCPU-hours."]}}